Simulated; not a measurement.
{"formula": "In2Ta3Te6", "space_group": "R32", "property": "relaxed structure and formation energy", "method": {"name": "r²SCAN+rVV10", "program": "dft"}, "notes": ["A learned potential took the relaxation's first steps, and DFT finished it. No distortion of lower symmetry was looked for, except any that an order of spins or orbitals brings, so the crystal may be unstable against one.", "The values with spin–orbit coupling rest on a further run, with no atom moved. All the others leave it out.", "The hull is built from a list of measured and predicted phases of these elements, in the same method. Most of those were relaxed by a learned potential and then loosely by DFT, which in a few left the potential's cell as it was.", "In our tests the cohesive energies of 22 transition metals missed by 0.4 eV per atom on average, and a compound carries its elements' errors in proportion.", "The states at the Fermi level are averaged over about 0.1 eV.", "A label such as Ta1 counts that element's sites, in the structure's order.", "The formation energy is relative to fcc In, bcc Ta and trigonal Te.", "Our list of phases has no other structure of this formula, so none was compared."], "structure": {"cell": {"a": 6.435, "c": 25.932}, "sites": [["In", "6c", 0, 0, 0.1665], ["Ta", "3a", 0, 0, 0], ["Ta", "6c", 0, 0, 0.3331], ["Te", "18f", -0.0002, 0.3312, 0.4022]], "relaxed_in": "r²SCAN+rVV10", "before_relaxation": {"source": "a guess, made by putting other elements into another crystal's structure, and relaxing or resizing it with learned potentials", "space_group": "R32", "cell": {"a": 6.51, "c": 26.252}, "sites": [["In", "6c", 0, 0, 0.1656], ["Ta", "3a", 0, 0, 0], ["Ta", "6c", 0, 0, 0.3335], ["Te", "18f", 0.0006, 0.3326, 0.4013]]}}, "values": {"formation_energy_eV_per_atom": -0.321, "energy_above_hull_meV_per_atom": 94, "cohesive_energy_eV_per_atom": 4.44, "band_gap_eV": 0.0, "states_at_fermi_level_per_eV_per_atom": 0.37, "unenhanced_sommerfeld_coefficient_mJ_per_K2_per_mol_of_atoms": 0.86, "density_g_per_cm3": 8.24, "volume_Å3_per_atom": 28.18, "magnetic_order": "none", "formation_energy_with_spin_orbit_eV_per_atom": -0.312, "band_gap_with_spin_orbit_eV": 0.0, "states_at_fermi_level_with_spin_orbit_per_eV_per_atom": 0.36, "dimensions_of_bonding": 3, "is_polar": false, "nearest_neighbours_Å": {"Ta–Te": 2.79, "In–Te": 3.32}, "neighbours": {"In": "6 Te (3 at 3.32 and 3 at 3.33 Å) and 3 In at 3.72 Å [distorted InTe₆ trigonal prism]", "Ta1": "6 Te at 2.80 Å [TaTe₆ trigonal prism]", "Ta2": "6 Te at 2.79 Å [TaTe₆ trigonal prism]", "Te": "3 Ta (2 at 2.79 and 1 at 2.80 Å) and 2 In at 3.32 and 3.33 Å"}, "shortest_distances_of_other_pairs_Å": {"Ta–Ta": 3.72}, "lowest_mixture_of_other_formulas": [{"formula": "Ta2Te3", "space_group": "C2/m", "share_of_atoms": 0.553, "formation_energy_eV_per_atom": -0.417, "structure_is_from": "the Materials Project"}, {"formula": "InTe", "space_group": "R3m", "share_of_atoms": 0.364, "formation_energy_eV_per_atom": -0.439, "structure_is_by_analogy": true}, {"formula": "Ta21Te13", "space_group": "P6mm", "share_of_atoms": 0.084, "formation_energy_eV_per_atom": -0.295, "structure_is_from": "the Materials Project"}], "energy_above_that_mixture_meV_per_atom": 94}, "notes_on_the_results": {"notes": ["Through its 6 Te, In shares faces with 2 Ta, edges with 3 In, and corners with 12 Ta. Through its 6 Te, Ta1 shares faces with 2 In, edges with 6 Ta, and corners with 6 In. Through its 6 Te, Ta2 shares a face with 1 In, edges with 6 Ta, and corners with 9 In.", "The relaxed crystal is itself among the listed phases, one built by analogy with a form of In₂Ta₃S₆.", "No lower state came from starting with parallel or opposed spins. The first, coarse run had moments, which died in the relaxation."], "on_the_method": {"known_error": "On compounds with a large volume per atom in our tests, it missed measured formation enthalpies by 0.06 eV per atom and volumes by 1.7% on average. Its competing phases and elements may have used any of our builds. Put on one zero, their energies agreed within 0.13 meV per atom in nine of ten, but about one magnetic run in fifty ended in another state."}}, "run_times": {"relaxation_and_ground_state": ["The learned potential PET-MAD, first guess at the structure, which DFT may not use (11 atoms): 12 s on 4 vCPUs (Intel Xeon).", "r²SCAN+rVV10 single point, 7 runs (11 atoms): from 18 s (128 k-points, light settings) to 41 s (108 k-points, spin-polarised, light settings) on 4 vCPUs (Intel Xeon), summing to 3.6 min.", "r²SCAN+rVV10 single point, 4 runs (spin-polarised, light settings): from 16 s (11 atoms, 108 k-points) to 45 s (22 atoms, 64 k-points) on 16 vCPUs (Intel Xeon), summing to 99 s.", "r²SCAN+rVV10 relaxation, 3 runs (11 atoms): from 42 s (320 k-points, 4 steps) to 89 s (196 k-points, spin-polarised, 6 steps) on 16 vCPUs (Intel Xeon), summing to 3.5 min.", "r²SCAN+rVV10 single point with band energies (11 atoms, 196 k-points, bands at 90 k-points): 20 s on 16 vCPUs (Intel Xeon).", "r²SCAN+rVV10 single point with density of states (11 atoms, 108 k-points, 864-point k-mesh for the density of states): 22 s on 16 vCPUs (Intel Xeon).", "r²SCAN+rVV10+SOC single point with density of states (11 atoms, 108 k-points, 864-point k-mesh for the density of states): 89 s on 16 vCPUs (Intel Xeon).", "Together these used 2.2 vCPU-hours."]}}